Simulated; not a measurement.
{"material": "amorphous Si₅₅Ge₂₇Mg₁₈ oxide", "family": "silicate glasses and oxynitrides", "design": {"base": "Si", "second": "Mg", "second_percent": 18, "third": "Ge", "third_percent": 27, "fourth": null, "fourth_percent": 0, "nitrogen": 0}, "nominal_atomic_percent": {"Ge": 9.57, "Mg": 6.38, "O": 64.54, "Si": 19.5}, "method": "One cell of this glass, which learned potentials quenched from the melt and DFT then relaxed. One cell's values scatter about the glass's. Springs kept the hot anions from pairing. So fast a quench leaves more disorder than a real glass has, and the composition may really crystallise or unmix. VASP then calculated the cells in r²SCAN+rVV10 at one k-point, without spin. A cell counts as relaxed if no force is over 0.15 eV/Å. A learned potential proposes how the ions follow a strain or a field, and directions in which it slides are pinned. That can leave one cell's modulus a fifth too high. The moduli are Voigt's averages, an upper bound. Neighbours are counted within 1.32 times the cation's usual distance to its three nearest anions, and their means are over the cations. The mean bond length averages each kind of bond's median. The formation energy is from the elements' crystals and molecules, whose runs had their own cutoff and k-meshes, with no correction. The electrons' responses are plain r²SCAN's. The spectrum is of independent electrons on a finer mesh, with the empty bands raised by HSE06's shift. Tauc's line is fitted where α is 30,000 to 200,000 per cm, and no gap is given where it ends well below the cells' lowest transitions. The index is at 633 nm, from ε∞ in a finite field, with that spectrum's dispersion.", "check_against_measurements": {"summary": "Against measurements on dense films and bulk glasses of oxides and oxynitrides, this method's mean error, and its root-mean-square error in a change, were: density 1% low and 5% (45 cases); Young's modulus 18% low and 21% (29 cases); index 1% high and 3% (34 cases); dielectric constant κ 3% low and 37% (76 cases); Tauc gap 13% low and 23% (31 cases, and 1 with no value). Over amorphous materials of all sorts, they were 1% high and 2% for 50 bond lengths, and 1% high and 13% for 53 coordination numbers. No formation energy or thermal conductivity was compared.", "properties": {"density": {"bar": "met", "least_change_taken_as_resolved": "12%"}, "Young's modulus": {"bar": "missed, with an error in a change of 21% (23% among films), against a bar of 11% and 64% for predicting no change", "least_change_taken_as_resolved": "26%"}, "refractive index": {"bar": "missed, with an error in a change of 4.1% among films, against a bar of 3.5% and 19% for predicting no change", "least_change_taken_as_resolved": "7%"}, "dielectric constant κ": {"bar": "missed, with an error in a change of 37% (45% among films), against a bar of 15% and 90% for predicting no change", "least_change_taken_as_resolved": "57%"}, "Tauc gap": {"bar": "missed, with an error in a change of 23%, against a bar of 9% and 39% for predicting no change", "least_change_taken_as_resolved": "26%"}, "mean bond length": {"bar": "missed, with an error in a change of 2.7% among films, against a bar of 2% and 22% for predicting no change", "least_change_taken_as_resolved": "4%"}, "mean coordination number": {"bar": "missed, with an error in a change of 13% (15% among films), against a bar of 10% and 69% for predicting no change", "least_change_taken_as_resolved": "17%"}}}, "atoms_in_the_cell": {"Ge": 10, "Mg": 6, "O": 66, "Si": 20}, "density_g_per_cm3": 2.988, "youngs_modulus_gpa": 71.254, "mean_coordination": 4.111, "mean_bond_length_angstrom": 1.729, "formation_energy_ev_per_atom": -2.593, "static_dielectric_constant": 5.637, "refractive_index": 1.58, "tauc_gap_ev": 5.099, "bulk_modulus_gpa": 45.396, "shear_modulus_gpa": 28.769, "electronic_dielectric_constant": 2.46, "hse06_gap_between_levels_at_gamma_ev": 4.706, "failures": [], "structure_from_the_learned_potential": {"cubic_cell_side_angstrom": 11.166, "positions_angstrom": {"Ge": [[5.207, 6.743, 5.61], [0.884, 4.706, 0.569], [1.247, 8.74, 2.028], [1.467, 7.933, 7.61], [4.867, 10.407, 0.687], [9.08, 3.696, 8.56], [0.147, 10.345, 10.464], [8.678, 9.802, 8.69], [8.862, 1.11, 10.616], [9.363, 5.732, 4.824]], "Mg": [[7.522, 7.437, 6.811], [10.01, 6.989, 1.6], [2.569, 5.019, 6.551], [4.369, 6.289, 8.452], [10.955, 10.656, 6.802], [10.678, 8.632, 4.805]], "O": [[0.486, 3.025, 0.892], [2.081, 8.92, 8.916], [4.537, 9.521, 8.265], [6.283, 3.247, 5.459], [4.212, 10.604, 2.323], [4.419, 10.682, 5.845], [10.989, 5.151, 4.645], [10.76, 2.013, 5.192], [2.755, 6.923, 7.017], [4.302, 7.307, 4.188], [4.275, 4.953, 5.563], [0.688, 9.067, 0.371], [9.326, 7.24, 5.67], [2.623, 7.636, 2.078], [6.817, 6.455, 4.812], [4.009, 5.442, 2.172], [5.399, 0.83, 0.207], [6.502, 10.886, 7.297], [4.552, 3.3, 3.552], [11.032, 5.981, 10.985], [8.792, 6.133, 3.143], [2.445, 4.546, 10.965], [0.189, 6.957, 8.392], [0.706, 4.461, 9.141], [7.874, 10.072, 2.466], [5.488, 3.227, 1.158], [9.367, 5.312, 9.151], [6.235, 9.349, 0.562], [10.223, 0.269, 0.174], [0.287, 1.364, 7.603], [4.017, 2.271, 5.965], [1.46, 3.431, 3.287], [7.947, 8.325, 8.448], [10.143, 3.598, 7.194], [6.465, 1.17, 2.64], [6.498, 4.995, 2.667], [7.788, 1.936, 0.535], [8.537, 4.294, 5.289], [8.705, 8.147, 0.819], [0.119, 1.2, 2.788], [8.907, 1.153, 3.496], [3.622, 9.919, 10.763], [7.257, 10.922, 4.849], [6.709, 7.674, 2.455], [5.867, 8.533, 6.102], [2.318, 2.43, 9.19], [10.45, 9.8, 9.014], [1.688, 10.179, 2.835], [1.374, 0.174, 9.723], [5.82, 6.309, 7.198], [9.494, 2.436, 9.663], [11.074, 8.066, 2.922], [3.314, 4.694, 8.42], [8.156, 1.749, 6.338], [10.556, 10.626, 4.799], [8.974, 10.568, 7.028], [4.123, 7.452, 9.873], [0.474, 5.495, 2.104], [2.486, 1.406, 1.901], [1.476, 3.49, 6.381], [0.64, 8.907, 6.434], [2.573, 0.535, 7.252], [7.526, 3.783, 7.773], [7.992, 11.073, 9.692], [2.19, 5.863, 4.056], [2.735, 0.672, 4.406]], "Si": [[7.137, 6.352, 3.223], [10.91, 5.767, 9.332], [7.666, 3.3, 6.212], [2.851, 0.127, 2.872], [0.137, 2.696, 6.543], [2.28, 4.024, 9.395], [7.443, 8.805, 1.509], [5.102, 4.245, 2.355], [3.638, 8.893, 9.485], [4.745, 3.455, 5.148], [0.974, 4.934, 3.568], [7.701, 0.203, 6.336], [1.691, 1.141, 8.483], [6.279, 1.802, 1.142], [7.6, 0.232, 3.333], [3.325, 6.595, 3.111], [3.427, 0.77, 5.873], [10.389, 0.892, 4.087], [1.141, 2.262, 2.194], [5.305, 9.832, 6.897]]}}, "structure_relaxed_by_dft": {"cubic_cell_side_angstrom": 11.143, "positions_angstrom": {"Ge": [[5.203, 6.721, 5.617], [0.887, 4.707, 0.576], [1.236, 8.726, 2.03], [1.465, 7.924, 7.58], [4.853, 10.382, 0.683], [9.064, 3.687, 8.538], [0.153, 10.313, 10.438], [8.651, 9.761, 8.684], [8.845, 1.099, 10.602], [9.352, 5.71, 4.825]], "Mg": [[7.517, 7.402, 6.805], [9.988, 6.972, 1.595], [2.591, 5.011, 6.551], [4.405, 6.262, 8.492], [10.926, 10.63, 6.797], [10.635, 8.629, 4.794]], "O": [[0.467, 3.022, 0.876], [2.051, 8.927, 8.892], [4.52, 9.469, 8.259], [6.288, 3.201, 5.408], [4.208, 10.576, 2.325], [4.391, 10.646, 5.84], [10.985, 5.14, 4.661], [10.742, 2.034, 5.167], [2.766, 6.919, 6.995], [4.318, 7.28, 4.172], [4.296, 4.941, 5.559], [0.698, 9.033, 0.364], [9.311, 7.222, 5.674], [2.614, 7.628, 2.079], [6.821, 6.433, 4.824], [3.988, 5.435, 2.143], [5.389, 0.827, 0.199], [6.477, 10.853, 7.286], [4.529, 3.298, 3.534], [11.007, 5.98, 10.965], [8.785, 6.119, 3.142], [2.452, 4.542, 10.954], [0.174, 6.961, 8.363], [0.72, 4.476, 9.113], [7.86, 10.088, 2.418], [5.477, 3.237, 1.137], [9.342, 5.304, 9.131], [6.21, 9.31, 0.544], [10.209, 0.258, 0.184], [0.28, 1.369, 7.585], [4.022, 2.263, 5.962], [1.462, 3.42, 3.264], [7.917, 8.28, 8.452], [10.135, 3.613, 7.173], [6.428, 1.186, 2.641], [6.472, 5.003, 2.672], [7.776, 1.938, 0.543], [8.533, 4.254, 5.25], [8.697, 8.138, 0.801], [0.109, 1.192, 2.77], [8.872, 1.179, 3.492], [3.594, 9.917, 10.742], [7.236, 10.885, 4.827], [6.721, 7.685, 2.475], [5.85, 8.506, 6.091], [2.318, 2.435, 9.175], [10.431, 9.784, 8.981], [1.679, 10.161, 2.846], [1.369, 0.188, 9.715], [5.822, 6.291, 7.211], [9.48, 2.417, 9.631], [11.037, 8.053, 2.922], [3.331, 4.689, 8.404], [8.155, 1.717, 6.334], [10.51, 10.62, 4.797], [8.945, 10.504, 7.009], [4.042, 7.421, 9.894], [0.47, 5.497, 2.111], [2.479, 1.395, 1.873], [1.499, 3.482, 6.366], [0.638, 8.898, 6.4], [2.558, 0.539, 7.239], [7.511, 3.762, 7.738], [7.964, 11.042, 9.677], [2.203, 5.844, 4.055], [2.73, 0.689, 4.392]], "Si": [[7.132, 6.35, 3.23], [10.883, 5.772, 9.312], [7.661, 3.266, 6.18], [2.846, 0.131, 2.864], [0.149, 2.701, 6.521], [2.289, 4.029, 9.382], [7.434, 8.797, 1.492], [5.084, 4.245, 2.338], [3.598, 8.87, 9.48], [4.747, 3.439, 5.129], [0.98, 4.921, 3.568], [7.682, 0.176, 6.319], [1.684, 1.15, 8.472], [6.261, 1.807, 1.135], [7.573, 0.246, 3.316], [3.326, 6.586, 3.101], [3.413, 0.771, 5.862], [10.357, 0.906, 4.075], [1.13, 2.252, 2.168], [5.28, 9.798, 6.89]]}}, "run_times": ["melt and quench on the learned potential PET-MAD-S 1.6 (with VASP's single points, to correct its pressure), 6 runs (98 to 102 atoms): 6,902 to 11,132 s each on 4 vCPUs (AMD EPYC).", "r²SCAN+rVV10 relaxation in VASP, 6 runs (98 to 102 atoms): 479 to 1,460 s each on 16 vCPUs (AMD EPYC, Intel Xeon).", "r²SCAN response to a field in VASP, 4 runs (98 to 102 atoms): 906 to 2,189 s each on 16 vCPUs (AMD EPYC, Intel Xeon).", "r²SCAN response to a field in VASP (again, by damped steps, as the Born charges had missed their sum rule), 3 runs (98 to 102 atoms): 2,632 to 3,063 s each on 16 vCPUs (AMD EPYC).", "r²SCAN+rVV10 force constants in VASP, 4 runs (98 to 102 atoms): 836 to 1,601 s each on 16 vCPUs (AMD EPYC, Intel Xeon).", "r²SCAN+rVV10 elastic constants in VASP, 6 runs (98 to 102 atoms): 1,424 to 2,172 s each on 16 vCPUs (AMD EPYC, Intel Xeon).", "HSE06 levels in VASP, 4 runs (98 to 102 atoms): 235 to 286 s each on 16 vCPUs (AMD EPYC, Intel Xeon).", "r²SCAN optical spectrum in VASP, 4 runs (98 to 102 atoms): 385 to 929 s each on 16 vCPUs (AMD EPYC, Intel Xeon)."]}